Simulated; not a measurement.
{"formula": "BiCdS2Br", "space_group": "C2/m", "property": "point defect", "of": {"defect": "Pb on Bi's site"}, "method": {"name": "DD-RSH-CAM supercell at one k-point, with the atoms held where r²SCAN left them after a search in PBEsol, and corrected for its size", "program": "VASP 6.6.1, with our DFT code for the band gap and the permittivities, and pydefect 0.10.1 for the correction", "known_error": "Four deep acceptors' levels were 0.4 to 1.2 eV deeper than measured."}, "notes": ["Charges from +1 to −1 were calculated, in a supercell of 50 atoms whose images lie 9.7 Å apart. There, at one mean-value k-point, away from Γ, VASP relaxed nine defect structures with PBEsol, and then, with r²SCAN, the best at each charge that the defect held. A relaxation stops, often at its first step in the second functional, once it is predicted to gain under 4 meV more in the first or 8 meV in the second, and that gain is counted. One that runs out of steps may have up to 50 meV left. The size correction (after Kumagai and Oba) uses a static permittivity of 15 to 53 by axis.", "Spin–orbit coupling is left out, and could move a level in the 6p shell of Pb by half an eV or more, though hardly one in its 6s shell.", "Only the nearest neighbours are listed, so longer bonds may be left out.", "The remaining notes are on the crystal's structure and ground state.", "Without spin–orbit coupling, the gap in r²SCAN of a compound of Pb, Bi or Po can be far wider than the real one, as it is in PbTe and Bi₂Te₃.", "With spin–orbit coupling a gap in r²SCAN is usually too narrow, so it needn't be nearer the real one than the gap without."], "caution": "Some of these results are doubtful; see the notes after them.", "values": {"host_band_gap_eV": 2.87, "stable_charges": null, "transition_levels": [{"charges": "+1/-1", "above_valence_band_eV": null, "below_conduction_band_eV": null}]}, "structure": {"cell": {"a": 13.073, "b": 4.03, "c": 9.656, "beta": 91.58}, "sites": [["Bi", "4i", 0.283, 0, 0.1941], ["Cd", "2a", 0, 0, 0], ["Cd", "2c", 0, 0, 0.5], ["S", "4i", 0.0812, 0, 0.7564], ["S", "4i", 0.3563, 0, 0.9464], ["Br", "4i", 0.3625, 0, 0.57]], "relaxed_in": "r²SCAN", "starting_structure": "a measured one from the Crystallography Open Database"}, "ground_state": {"method": "r²SCAN", "program": "our DFT code", "energy_above_hull_meV_per_atom": 0, "magnetic_order": "none"}, "notes_on_the_results": {"notes": ["VASP then ran DD-RSH-CAM on two of the defect's structures and on the perfect cell, with the atoms held. Those are the states that were stable in r²SCAN or might become so, and the hybrid hasn't tested any other charge. The valence-band top is the perfect cell's highest level, moved by r²SCAN's step from its k-point to the true top, and the gap of 2.9 eV is DD-RSH-CAM's by our DFT code. These values leave out spin–orbit coupling, which narrows the ground state's gap by 0.43 eV. DD-RSH-CAM's share of exact exchange falls from 100% at short range to 14% at long range, which is the inverse of the crystal's electronic permittivity, and is half way between at 0.4 Å.", "As the Fermi level rises through the gap, the defect's charge seems to go from +1 to −1. (+1/−1) isn't settled: at a charge of 0, the search for a trapped hole found only one that has at most a quarter of its orbital on any one atom, and whose depth this method can't give. Such a carrier can still be a small polaron that one atom shares with its neighbours. By r²SCAN or r²SCAN+rVV10, with the self-interaction taken out, most that we examined had over two thirds of their orbital on seven atoms. Whatever that state's energy, the charges +1 and −1 cross 0.54 eV above the valence-band top and 2.32 eV below the conduction-band bottom, so the acceptor level is at least that deep. The charge of +1 may not be stable at all, since the state at a charge of 0 may lie lower.", "Counting from the valence-band top, the study from r²SCAN's energies, in HSE06's gap of 2.6 eV, has (+1/−1) unsettled at 0.40 eV.", "At a charge of −1, it has 5 S at 2.82 to 3.13 Å and 3 Br at 3.45 to 3.51 Å, where Bi had 5 S at 2.60 to 3.01 Å and 2 Br at 3.62 Å. At a charge of +1, it has 5 S at 2.52 to 2.75 Å, where Bi had 5 S at 2.60 to 3.01 Å, and lies 0.5 Å off the site."]}, "run_times": {"this_property": ["Our DFT code, r²SCAN DFPT permittivity and Born charges with their ground state (10 atoms, 60 k-points, further k-points of its own for the field's response): 37 s on 16 vCPUs (AMD EPYC).", "Our DFT code, RPA@r²SCAN dielectric matrix at one q-point with its ground state (10 atoms, 3 k-points, 1,061 empty bands, 150 eV screening cutoff): 30 s on 16 vCPUs (Intel Xeon).", "Our DFT code, DD-RSH-CAM single point (10 atoms, 48 k-points): 93 s on 16 vCPUs (Intel Xeon).", "Our DFT code, DD-RSH-CAM's screened stand-in single point with band energies (10 atoms, 48 k-points, bands at 1 k-point): 1.7 min on 16 vCPUs (Intel Xeon).", "Our DFT code, r²SCAN single point, 2 runs (10 atoms): 8 s (40 k-points) and 15 s (162 k-points) on 4 vCPUs (AMD EPYC).", "Our DFT code, HSE06 single point with band energies (10 atoms, 48 k-points, bands at 1 k-point): 42 s on 16 vCPUs (AMD EPYC).", "Our DFT code, r²SCAN single point with band energies (10 atoms, 96 k-points, bands at 4 k-points): 19 s on 4 vCPUs (Intel Xeon).", "Our DFT code, r²SCAN DFPT Γ-point phonons, permittivity and Born charges with their ground state (10 atoms, 60 k-points, further k-points of its own for the field's response): 53 s on 16 vCPUs (AMD EPYC).", "pydefect, finite-size charge corrections, 19 runs: 1 to 4 s each on 4 vCPUs, summing to 48 s.", "Its runs, timed or not, include those on the perfect crystal, and the semilocal search for the defect's structures."]}}